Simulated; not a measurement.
{"formula": "YPtSb", "space_group": "F-43m", "property": "relaxed structure and ground state", "method": {"name": "B3LYP", "program": "dft", "in_general": "The crystal is relaxed with density functional theory in a plane-wave PAW code, using B3LYP, a hybrid functional that was fitted to molecules, with a fifth of exact exchange, with spin. DFT starts from a learned potential's guess (PET-MAD or PET-OMat) where that lies near the starting structure, and from the starting structure too where the guess goes far. A few collinear magnetic orders are tried wherever a moment survives, and the relaxation keeps the starting symmetry unless such an order lowers it. All this is at 0 K, for perfectly ordered crystals, without zero-point energy, spin–orbit coupling, a Hubbard U or long-range dispersion forces. Here r²SCAN relaxes each crystal first and searches its magnetic orders. B3LYP then relaxes it again on a coarser k-mesh, and its energy is corrected to the usual mesh by the change that r²SCAN shows between the two. In HSE06, where we tested it, that leaves an error of about 2 meV per atom in an insulator, and up to 20 in a metal. Where both functionals give a crystal no moments and a gap of over 0.15 eV, and r²SCAN shows that the coarser mesh displaces its structure, that is corrected in the same way."}, "structure": {"cell": {"a": 6.665}, "sites": [["Y", "4a", 0, 0, 0], ["Pt", "4c", 0.25, 0.25, 0.25], ["Sb", "4b", 0.5, 0.5, 0.5]], "relaxed_in": "B3LYP", "starting_structure": "a measured one from the Crystallography Open Database", "before_relaxation": {"space_group": "F-43m", "cell": {"a": 6.516}, "sites": [["Y", "4a", 0, 0, 0], ["Pt", "4c", 0.25, 0.25, 0.25], ["Sb", "4b", 0.5, 0.5, 0.5]]}}, "values": {"volume_Å3_per_atom": 24.67, "density_g_per_cm3": 9.1, "band_gap_eV": 0.69, "least_direct_gap_eV": 0.69, "magnetic_order": "none"}, "measured": ["Measured at an unlisted temperature: a = 6.516 Å (Proc. Rare Earth Res. Conf., 11th 2, 642, 1974; COD 1537831). The relaxed volume is 7.0% larger."], "notes_on_the_results": {"notes": ["Relaxed YPtSb: space group F-43m, 3 atoms in the primitive cell, 24.67 Å³ per atom, 9.10 g/cm³", "Neighbours: Y has 4 Pt at 2.89 Å and 6 Sb at 3.33 Å. Pt has 4 Y at 2.89 Å and 4 Sb at 2.89 Å. Sb has 4 Pt at 2.89 Å and 6 Y at 3.33 Å.", "Elemental Sb couldn't be calculated in B3LYP, so there is no formation energy.", "Magnetism: no moments. No lower state with moments came from a search in r²SCAN, or from a start with high spins in B3LYP.", "r²SCAN had relaxed the crystal to 23.79 Å³ per atom.", "Band gap (B3LYP): 0.69 eV, direct, at Γ. On this structure r²SCAN's gap is 0.18 eV, and direct."]}, "run_times": {"this_calculation": ["r²SCAN single point, 6 runs (3 atoms): from 4 s (5×5×5 k-mesh, spin-polarised) to 6 s (5×5×5 k-mesh) on 4 vCPUs (Intel Xeon), summing to 27 s.", "r²SCAN relaxation (3 atoms, 7×7×7 k-mesh, 4 steps): 4 s on 4 vCPUs (Intel Xeon).", "B3LYP single point, 3 runs (3 atoms): from 4 s (5×5×5 k-mesh) to 18 s (5×5×5 k-mesh, spin-polarised) on 16 vCPUs (AMD EPYC), summing to 31 s.", "B3LYP single point (3 atoms, 5×5×5 k-mesh, spin-polarised): 38 s on 16 vCPUs (AMD EPYC).", "B3LYP relaxation, 2 runs (3 atoms, 4 steps): 9 s (5×5×5 k-mesh) and 16 s (6×6×6 k-mesh) on 16 vCPUs (AMD EPYC).", "r²SCAN single point with band energies, 3 runs (3 atoms, 7×7×7 k-mesh): from 6 s (bands at 2 k-points) to 9 s (bands at 72 k-points) on 4 vCPUs (Intel Xeon), summing to 21 s.", "B3LYP single point with band energies (3 atoms, 6×6×6 k-mesh, bands at 2 k-points): 15 s on 16 vCPUs (AMD EPYC).", "Together these used 33 vCPU-minutes."]}}